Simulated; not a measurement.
{"formula": "LiInSi2O6", "space_group": "C2/c", "property": "spin–orbit splittings at the band edges", "method": {"name": "r²SCAN with spin–orbit coupling", "program": "dft", "known_error": "In our tests on 11 semiconductors with no atom heavier than tellurium, r²SCAN's split-off energies were typically 5% under the measured ones (in Carrier and Wei, arXiv:cond-mat/0403409), while its gaps are usually too narrow, and its spin splittings have had only one test against measurement (Sakano et al., arXiv:1205.3005)."}, "notes": ["The bands, and so the gap, were made self-consistent with spin–orbit coupling, with no atom moved.", "The crystal has an inversion, which with time reversal keeps every level twofold, so no band's spins are split.", "Coordinates of k are in the reciprocal axes of the conventional cell.", "The remaining notes are on the crystal's structure and ground state.", "The gap in r²SCAN is typically 20 to 30% too narrow, by our tests."], "caution": "The crystal's structure or ground state is in some doubt; see the notes after the results.", "structure": {"cell": {"a": 9.812, "b": 9.104, "c": 5.393, "beta": 110.59}, "sites": [["Li", "4e", 0, 0.258, 0.25], ["In", "4e", 0, 0.6082, 0.25], ["Si", "8f", 0.1978, 0.0849, 0.7192], ["O", "8f", 0.1229, 0.417, 0.1641], ["O", "8f", 0.1267, 0.2431, 0.6305], ["O", "8f", 0.1465, 0.0194, 0.9552]], "relaxed_in": "r²SCAN", "starting_structure": "a guess, made by putting other elements into a known structure and scaling its cell"}, "values": {"r²SCAN_gap_without_the_coupling_eV": 4.58, "r²SCAN_gap_with_the_coupling_eV": 4.58, "valence_top_at": "near k = (0, 0.52, 0)", "conduction_bottom_at": "Γ", "valence_spin_splitting_meV": 0, "valence_spin_splitting_coefficient_α_eV_Å": 0, "conduction_spin_splitting_meV": 0, "conduction_spin_splitting_coefficient_α_eV_Å": 0}, "ground_state": {"method": "r²SCAN", "program": "dft", "energy_above_hull_meV_per_atom": 0, "magnetic_order": "none"}, "notes_on_the_results": {"notes": ["Without the coupling, neither edge is a threefold level that lies clear of the other bands, so no split-off energy is given.", "The remaining notes are on the crystal's structure and ground state.", "The crystal's relaxation moved far from the starting structure."]}, "run_times": {"this_property": ["r²SCAN+SOC single point with band energies (20 atoms, 45 k-points, with a search for the band edges over many further k-points): 18 s on 16 vCPUs (Intel Xeon)."]}}